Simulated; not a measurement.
{"material": "AlN with Ca on 4.17% of the cation sites and Zr on 4.17% of the cation sites, stress-free", "series": ["AlN with 2 X on cation sites and 2 Zr on cation sites, in a cell of 48 formula units, stress-free: the element X changes", "AlN with 2 Ca on cation sites and 2 X on cation sites, in a cell of 48 formula units, stress-free: the element X changes", "Wurtzites with 2 Ca on cation sites and 2 Zr on cation sites, in a cell of 48 formula units, stress-free: the host changes", "AlN with n Ca on cation sites and n Zr on cation sites, in a cell of 48 formula units, stress-free: the number n changes"], "method": "Plane-wave PAW DFT in our DFT code, with static nuclei, in a neutral periodic cell of 48 formula units, Al44Ca2Zr2N48. Structures were searched with the learned potential PET-MAD, which also proposed the steps, and relaxed on r²SCAN+rVV10's forces at the k-point (¼, ¼, ¼). Values in r²SCAN, PBEsol and LDA are each relaxed again in that functional, on its own lattice, and HSE06's are single points on the r²SCAN+rVV10 structures. Energies, gaps and charges are taken on four k-points that include Γ, after a search for lower electronic states, which also tries spin in the main method, and in the others if the gap is narrow. A gap is between the last filled and the first empty level there, a defect's included. The smooth cutoff is centred at 570 eV, or 510 eV in HSE06. The cell's size and c/a are free, and it keeps its hexagonal or cubic shape. The cations are in one fixed quasi-random arrangement. Coordinations are Hoppe's effective ones, with their weighted bond lengths. The layered structure is the wurtzite's own cell, relaxed with each column's mean buckling held at zero, so it needn't be a minimum. Rock salt and zinc blende have a quasi-random arrangement of their own. Two cells' levels are lined up by the mean electrostatic potential at their N atoms. There is no vibrational, surface or interface energy.", "known_errors": ["The checks against measurements give mean differences, for r²SCAN+rVV10 unless another method is named. Our marks were set beforehand. A value's is in brackets, and changes between compositions or stresses have to be within 50% of their size, with 80% going the right way.", "The lattice constant a, against AlScN and GaScN films: 0.8% off on 13 values (mark 1%); the changes are 31% off; 9 of 9 go the right way. This met our marks.", "The ratio c/a, against AlScN, AlBN, GaScN and ZnMgO films: 0.9% off on 20 values (mark 1.5%); the changes are 33% off; 12 of 12 go the right way. This met our marks.", "The HSE06 gap, against AlScN, AlBN, AlYN and ZnMgO films: 12% off on 13 values (mark 10%); the changes are 39% off; 7 of 8 go the right way. This missed our marks.", "The dopant's share past which rock salt is lower than wurtzite, against where it first appears in films: 33% off on 4 values (mark 25%). This missed our marks. It's 49% against 35 to 40% in AlScN, 37% against 58% in ZnMgO, and 19% against 30% in AlCrN.", "Other dopants weren't checked, nor the effects of vacancies or strain.", "VASP's r²SCAN+rVV10 differs by 1% on 7 energies (of 339 meV per formula unit on average).", "In undoped crystals, on 33 energies (of 350 meV per formula unit on average), the differences from the RPA are 3% for r²SCAN+rVV10, 5% for r²SCAN, 9% for PBEsol, 6% for LDA and 4% for HSE06.", "A doped cell's stress-free phases are searched twice, the second time harder. So a lower form may remain.", "Another quasi-random arrangement of the dopants changed 36 energies between phases by 5% on average, and 27 meV per formula unit at most."], "energy_over_the_wurtzite_phase_meV_per_formula_unit": {"layered hexagonal (held flat)": {"r²SCAN+rVV10": 198.7, "r²SCAN": 208.7, "PBEsol": 160.7, "LDA": 156.7, "HSE06": 195.8, "methods_agree_on_the_sign": "yes"}, "rock salt": {"r²SCAN+rVV10": 299.5, "r²SCAN": 341.7, "PBEsol": 204.1, "LDA": 190.2, "HSE06": 292.7, "methods_agree_on_the_sign": "yes"}, "zinc blende": {"r²SCAN+rVV10": 73.0, "r²SCAN": 73.0, "PBEsol": 67.8, "LDA": 69.2, "HSE06": 77.4, "methods_agree_on_the_sign": "yes"}}, "lowest_of_these": {"r²SCAN+rVV10": "wurtzite", "r²SCAN": "wurtzite", "PBEsol": "wurtzite", "LDA": "wurtzite", "HSE06": "wurtzite"}, "changes": {"from": "AlN, stress-free", "the layered hexagonal (held flat) phase's energy over the wurtzite phase's, in meV per formula unit": {"r²SCAN+rVV10": -18.7, "r²SCAN": -18.7, "PBEsol": -24.0, "LDA": -24.5, "HSE06": -20.1, "methods_agree_on_the_sign": "yes"}, "the rock salt phase's energy over the wurtzite phase's, in meV per formula unit": {"r²SCAN+rVV10": -1.4, "r²SCAN": -0.5, "PBEsol": -4.6, "LDA": -3.8, "HSE06": 2.3, "methods_agree_on_the_sign": "no"}, "the zinc blende phase's energy over the wurtzite phase's, in meV per formula unit": {"r²SCAN+rVV10": 25.1, "r²SCAN": 24.7, "PBEsol": 23.3, "LDA": 24.1, "HSE06": 25.1, "methods_agree_on_the_sign": "yes"}, "the wurtzite phase's gap, in eV": {"r²SCAN+rVV10": -1.06, "r²SCAN": -1.05, "PBEsol": -0.8, "LDA": -1.09, "HSE06": -0.92, "methods_agree_on_the_sign": "yes"}, "the wurtzite phase's last filled and first empty levels, in eV": {"HSE06": [0.44, -0.49]}}, "phases": {"wurtzite": {"search": "PET-MAD relaxed 51 starts, of which 51 kept this phase, and r²SCAN+rVV10 refined 2.", "r²SCAN+rVV10": {"a_A": 3.156, "c_A": 5.007, "c_over_a": 1.587, "mean_u": 0.3842, "least_and_most_buckling_of_a_column_A": [0.39, 0.65], "volume_per_cation_site_A3": 21.59, "by_element": {"Al": {"coordination": 4.0, "bond_A": 1.896, "bader_charge_e": 2.5}, "Ca": {"coordination": 4.0, "bond_A": 2.232, "bader_charge_e": 1.42}, "Zr": {"coordination": 4.0, "bond_A": 2.055, "bader_charge_e": 2.31}, "N": {"coordination": 3.9, "bond_A": 1.903, "bader_charge_e": -2.44}}}, "r²SCAN": {"a_A": 3.159, "c_A": 5.015}, "PBEsol": {"a_A": 3.164, "c_A": 5.013}, "LDA": {"a_A": 3.139, "c_A": 4.972}, "gap_eV": {"r²SCAN+rVV10": 3.83, "r²SCAN": 3.85, "PBEsol": 3.31, "LDA": 3.33, "HSE06": 4.71}}, "layered hexagonal (held flat)": {"r²SCAN+rVV10": {"a_A": 3.339, "c_A": 4.208, "c_over_a": 1.26, "mean_u": 0.5, "least_and_most_buckling_of_a_column_A": [0.0, 0.0], "volume_per_cation_site_A3": 20.31, "by_element": {"Al": {"coordination": 4.6, "bond_A": 1.953, "bader_charge_e": 2.52}, "Ca": {"coordination": 5.0, "bond_A": 2.212, "bader_charge_e": 1.38}, "Zr": {"coordination": 4.9, "bond_A": 2.097, "bader_charge_e": 2.32}, "N": {"coordination": 4.5, "bond_A": 1.962, "bader_charge_e": -2.46}}}, "r²SCAN": {"a_A": 3.342, "c_A": 4.214}, "PBEsol": {"a_A": 3.35, "c_A": 4.207}, "LDA": {"a_A": 3.325, "c_A": 4.167}, "gap_eV": {"r²SCAN+rVV10": 2.87, "r²SCAN": 2.89, "PBEsol": 2.46, "LDA": 2.45, "HSE06": 3.69}, "last_filled_and_first_empty_levels'_shifts_from_the_wurtzite_phase_eV": {"HSE06": [0.82, -0.2]}}, "rock salt": {"search": "PET-MAD relaxed 51 starts, of which 51 kept this phase, and r²SCAN+rVV10 refined 2.", "r²SCAN+rVV10": {"a_A": 4.108, "volume_per_cation_site_A3": 17.34, "by_element": {"Al": {"coordination": 5.9, "bond_A": 2.035, "bader_charge_e": 2.54}, "Zr": {"coordination": 6.0, "bond_A": 2.147, "bader_charge_e": 2.38}, "Ca": {"coordination": 6.0, "bond_A": 2.229, "bader_charge_e": 1.37}, "N": {"coordination": 5.8, "bond_A": 2.043, "bader_charge_e": -2.48}}}, "r²SCAN": {"a_A": 4.113}, "PBEsol": {"a_A": 4.116}, "LDA": {"a_A": 4.082}, "gap_eV": {"r²SCAN+rVV10": 3.02, "r²SCAN": 3.04, "PBEsol": 2.5, "LDA": 2.48, "HSE06": 3.79}, "last_filled_and_first_empty_levels'_shifts_from_the_wurtzite_phase_eV": {"HSE06": [0.55, -0.37]}}, "zinc blende": {"search": "PET-MAD relaxed 51 starts, of which 51 kept this phase, and r²SCAN+rVV10 refined 2.", "r²SCAN+rVV10": {"a_A": 4.426, "volume_per_cation_site_A3": 21.68, "by_element": {"Al": {"coordination": 4.0, "bond_A": 1.898, "bader_charge_e": 2.49}, "Zr": {"coordination": 4.0, "bond_A": 2.052, "bader_charge_e": 2.27}, "Ca": {"coordination": 4.0, "bond_A": 2.216, "bader_charge_e": 1.4}, "N": {"coordination": 3.9, "bond_A": 1.905, "bader_charge_e": -2.43}}}, "r²SCAN": {"a_A": 4.432}, "PBEsol": {"a_A": 4.435}, "LDA": {"a_A": 4.4}, "gap_eV": {"r²SCAN+rVV10": 2.47, "r²SCAN": 2.51, "PBEsol": 1.96, "LDA": 1.98, "HSE06": 3.17}, "last_filled_and_first_empty_levels'_shifts_from_the_wurtzite_phase_eV": {"HSE06": [0.57, -0.97]}}}, "r²SCAN+rVV10_structure_of_the_wurtzite_phase": {"cell_A": [[9.467, 0.0, 0.0], [0.0, 10.931, 0.0], [0.0, 0.0, 10.015]], "fractional_positions": {"Al": "0.9992 0.0021 0.0004; 0.1655 0.2505 0.9980; 0.0009 0.1667 0.2500; 0.1575 0.4138 0.2461; 0.9974 0.9985 0.5003; 0.1612 0.2514 0.5001; 0.9997 0.1669 0.7493; 0.1615 0.4175 0.7522; 0.9985 0.5004 0.9989; 0.1643 0.7495 0.9999; 0.0045 0.6663 0.2521; 0.1613 0.9167 0.2477; 0.9915 0.4993 0.5042; 0.1589 0.7543 0.5018; 0.0001 0.6655 0.7501; 0.1631 0.9168 0.7571; 0.3321 0.0005 0.9981; 0.5012 0.2474 0.0059; 0.3304 0.1725 0.2471; 0.5050 0.4087 0.2425; 0.5049 0.2453 0.4960; 0.3331 0.1605 0.7542; 0.3317 0.5008 0.0101; 0.4963 0.7512 0.9935; 0.3272 0.6747 0.2482; 0.5013 0.9212 0.2468; 0.5052 0.7542 0.5063; 0.3270 0.6711 0.7505; 0.5000 0.9173 0.7561; 0.6687 0.0004 0.9993; 0.8334 0.2484 0.9990; 0.6700 0.1633 0.2502; 0.8383 0.4107 0.2518; 0.6722 0.9963 0.5000; 0.8333 0.2470 0.5004; 0.6663 0.1595 0.7473; 0.8364 0.4158 0.7513; 0.6692 0.4968 0.0015; 0.8387 0.7536 0.9953; 0.8382 0.9228 0.2518; 0.6787 0.4982 0.5055; 0.8375 0.7528 0.5057; 0.6722 0.6686 0.7520; 0.8360 0.9181 0.7507", "Ca": "0.3351 0.0050 0.4953; 0.4985 0.4117 0.7516", "Zr": "0.3298 0.4985 0.4821; 0.6671 0.6710 0.2459", "N": "0.9995 0.0042 0.1887; 0.1627 0.2515 0.1862; 0.9991 0.1644 0.4415; 0.1431 0.4129 0.4344; 0.0004 0.0016 0.6921; 0.1671 0.2508 0.6927; 0.9999 0.1673 0.9394; 0.1673 0.4184 0.9443; 0.9969 0.5018 0.1891; 0.1639 0.7494 0.1885; 0.9971 0.6628 0.4432; 0.1416 0.9069 0.4312; 0.9991 0.4991 0.6937; 0.1622 0.7534 0.6927; 0.0000 0.6656 0.9401; 0.1628 0.9153 0.9482; 0.3311 0.0026 0.1957; 0.5038 0.2433 0.1935; 0.3301 0.2009 0.4288; 0.5213 0.4130 0.4399; 0.3300 0.9941 0.7202; 0.4988 0.2202 0.6795; 0.3334 0.1693 0.9459; 0.4983 0.4170 0.9762; 0.3309 0.5015 0.2090; 0.4860 0.7561 0.1822; 0.3337 0.6842 0.4380; 0.5276 0.9042 0.4295; 0.3073 0.5131 0.6822; 0.5002 0.7489 0.6971; 0.3309 0.6652 0.9421; 0.5025 0.9171 0.9461; 0.6706 0.9991 0.1882; 0.8349 0.2478 0.1903; 0.6711 0.1616 0.4391; 0.8351 0.4123 0.4406; 0.6691 0.9937 0.6918; 0.8321 0.2489 0.6914; 0.6667 0.1665 0.9398; 0.8340 0.4149 0.9420; 0.6733 0.4908 0.1922; 0.8482 0.7584 0.1870; 0.6705 0.6650 0.4515; 0.8353 0.9153 0.4416; 0.6904 0.5111 0.6890; 0.8370 0.7533 0.6952; 0.6684 0.6670 0.9494; 0.8347 0.9183 0.9404"}}, "run_times": ["one phase's search with PET-MAD, and its r²SCAN+rVV10 relaxations in our DFT code, 6 runs (96 atoms): 64 to 243 s each on 8 vCPUs (AMD EPYC).", "one route's r²SCAN+rVV10 relaxations and elastic bands in our DFT code, with starts and steps from PET-MAD (96 atoms): 420 s on 8 vCPUs (AMD EPYC).", "r²SCAN+rVV10 single points in our DFT code, with a search for lower electronic states and Bader charges (96 atoms): 361 s on 16 vCPUs (Intel Xeon).", "the phases, bands and saddle relaxed again in r²SCAN, in our DFT code, with steps from PET-MAD (96 atoms): 220 s on 8 vCPUs (AMD EPYC).", "r²SCAN single points in our DFT code, with a search for lower electronic states (96 atoms): 98 s on 16 vCPUs (AMD EPYC).", "the phases, bands and saddle relaxed again in PBEsol, in our DFT code, with steps from PET-MAD (96 atoms): 311 s on 8 vCPUs (AMD EPYC).", "PBEsol single points in our DFT code, with a search for lower electronic states (96 atoms): 39 s on 16 vCPUs (AMD EPYC).", "the phases, bands and saddle relaxed again in LDA, in our DFT code, with steps from PET-MAD (96 atoms): 322 s on 8 vCPUs (AMD EPYC).", "LDA single points in our DFT code, with a search for lower electronic states (96 atoms): 45 s on 16 vCPUs (Intel Xeon).", "HSE06 single points in our DFT code, with a search for lower electronic states (96 atoms): 30 s on one H200."]}